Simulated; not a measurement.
{"formula": "Pd7In3", "space_group": "C2/m", "property": "relaxed structure and formation energy", "method": {"name": "r²SCAN", "program": "dft", "known_error": "On alloys and other crystals with few anions or none in our tests, it missed measured formation enthalpies by 0.05 eV per atom and volumes by 1.5% on average. Its competing phases and elements may have used any of our builds. Put on one zero, their energies agreed within 0.13 meV per atom in nine of ten, but about one magnetic run in fifty ended in another state."}, "notes": ["A learned potential took the relaxation's first steps, and DFT finished it. No distortion of lower symmetry was looked for, except any that an order of spins or orbitals brings, so the crystal may be unstable against one.", "The hull is built from a list of measured and predicted phases of these elements, in the same method. Most of those were relaxed by a learned potential and then loosely by DFT, which in a few left the potential's cell as it was.", "In our tests the cohesive energies of 22 transition metals missed by 0.4 eV per atom on average, and a compound carries its elements' errors in proportion.", "The states at the Fermi level are averaged over about 0.1 eV.", "A label such as Pd1 counts that element's sites, in the structure's order.", "The formation energy is relative to fcc Pd (ferromagnetic in r²SCAN, unlike the real metal; the moments lower that metal by about 10 meV per Pd atom) and tetragonal In."], "caution": "Some of these results are doubtful; see the notes after them.", "structure": {"cell": {"a": 14.488, "b": 4.12, "c": 5.672, "beta": 105.9}, "sites": [["Pd", "2a", 0, 0, 0], ["Pd", "4i", 0.2016, 0, 0.6218], ["Pd", "4i", 0.3933, 0, 0.1735], ["Pd", "4i", 0.4038, 0, 0.679], ["In", "2c", 0, 0, 0.5], ["In", "4i", 0.1931, 0, 0.1314]], "relaxed_in": "r²SCAN", "before_relaxation": {"source": "a calculated one from the Alexandria database", "space_group": "C2/m", "cell": {"a": 14.614, "b": 4.154, "c": 5.731, "beta": 105.4}, "sites": [["Pd", "2a", 0, 0, 0], ["Pd", "4i", 0.2014, 0, 0.6214], ["Pd", "4i", 0.3936, 0, 0.174], ["Pd", "4i", 0.4036, 0, 0.6792], ["In", "2c", 0, 0, 0.5], ["In", "4i", 0.1932, 0, 0.1314]]}}, "values": {"formation_energy_eV_per_atom": -0.539, "energy_above_hull_meV_per_atom": 2, "cohesive_energy_eV_per_atom": 4.13, "band_gap_eV": 0.0, "states_at_fermi_level_per_eV_per_atom": 0.28, "unenhanced_sommerfeld_coefficient_mJ_per_K2_per_mol_of_atoms": 0.67, "density_g_per_cm3": 11.11, "volume_Å3_per_atom": 16.28, "magnetic_order": "none", "dimensions_of_bonding": 3, "is_polar": false, "nearest_neighbours_Å": {"Pd–In": 2.69}, "neighbours": {"Pd1": "4 In (2 at 2.69 and 2 at 2.84 Å) and 8 Pd (4 at 2.85 and 4 at 2.90 Å) [cuboctahedron]", "Pd2": "5 In at 2.71 to 2.93 Å and 7 Pd at 2.84 to 3.03 Å [cuboctahedron]", "Pd3": "5 In (2 at 2.76, 1 at 2.84 and 2 at 2.91 Å) and 7 Pd at 2.83 to 2.90 Å [cuboctahedron]", "Pd4": "4 In (2 at 2.83 and 2 at 2.86 Å) and 8 Pd at 2.83 to 2.86 Å [cuboctahedron]", "In1": "12 Pd at 2.81 to 2.91 Å [cuboctahedron]", "In2": "10 Pd at 2.69 to 2.93 Å and 2 In at 3.24 Å"}, "lowest_mixture_of_other_formulas": [{"formula": "Pd2In", "space_group": "Pnma", "share_of_atoms": 0.6, "formation_energy_eV_per_atom": -0.566, "structure_is_from": "the Materials Project"}, {"formula": "Pd3In", "space_group": "I4/mmm", "share_of_atoms": 0.4, "formation_energy_eV_per_atom": -0.503, "structure_is_from": "the Materials Project"}], "energy_above_that_mixture_meV_per_atom": 2}, "notes_on_the_results": {"notes": ["Learned potentials relaxed some other structures of this formula and put them higher, and DFT didn't calculate them, so one may still be lower. The nearest is in space group P-1, and is estimated to lie about 40 meV per atom higher.", "The relaxed crystal is itself among the listed phases, one built by analogy with a form of Pd₇Ga₃.", "No lower state came from starting with parallel spins."]}, "run_times": {"relaxation_and_ground_state": ["The learned potential PET-MAD, first guess at the structure, which DFT may not use (10 atoms): 17 s on 4 vCPUs (AMD EPYC).", "r²SCAN single point, 2 runs (10 atoms): 12 s (200 k-points, light settings) and 14 s (72 k-points, spin-polarised) on 4 vCPUs (AMD EPYC).", "r²SCAN single point, 3 runs (10 atoms): from 10 s (200 k-points, spin-polarised, light settings) to 13 s (576 k-points) on 16 vCPUs (AMD EPYC), summing to 34 s.", "r²SCAN relaxation, 2 runs (10 atoms): 11 s (243 k-points, 5 steps) and 16 s (576 k-points, 4 steps) on 16 vCPUs (AMD EPYC).", "r²SCAN single point with band energies (10 atoms, 288 k-points, bands at 404 k-points): 20 s on 16 vCPUs (AMD EPYC).", "Together these used 24 vCPU-minutes."]}}